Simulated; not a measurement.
{"formula": "AlWO4", "space_group": "P2_1/c", "property": "lattice thermal conductivity", "of": {"temperature_K": 600}, "method": {"name": "the phonons' Boltzmann equation with three-phonon, four-phonon and isotope scattering but none by spins, and wave-like tunnelling between branches, on forces from r²SCAN+U", "program": "The DFT code, phono3py 4.13 and FourPhonon 1.3, with our own scripts for the force constants", "known_error": "Our test against measurement left out runs that failed such a check."}, "notes": ["Those differ slightly, which adds to the error of any difference between the runs, and can by itself fail a check.", "The crystal is taken as perfectly ordered, and any mixing of its elements on one kind of site, as in a solid solution, would usually lower the conductivity, and greatly if their masses differ widely.", "The forces are those of the antiferromagnetic state that was calculated, at 0 K. Heat that the spins carry is left out, and so is their scattering of phonons. That scattering would lower the lattice's part, above all where the spins are disordered. In our test at 300 K, MnF₂, MnO and MnTe, and NiO and Fe₂O₃ with a U, came out at 0.7 to 1.4 times their measured conductivities, but Cr₂O₃ at 3.4 times.", "Wavevectors q are in the reciprocal axes of the conventional cell.", "The values leave out spin–orbit coupling.", "The remaining notes are on the crystal's structure and ground state.", "The gap in r²SCAN+U may be too narrow, but a U on Mo or W can also open a gap in a crystal that is really a metal.", "The magnetic orders were compared without spin–orbit coupling, which is strong on W, and can change which is lowest.", "r²SCAN+U can choose the wrong magnetic order, or give one to a crystal that really has none.", "A U can give moments to a compound with one d electron that really has none, as it does the metal SrVO₃, and VO₂, whose ions really pair."], "caution": "Some of these results are doubtful; see the notes after them.", "values": {"conductivity_W_per_m_K": null}, "structure": {"cell": {"a": 5.405, "b": 4.499, "c": 5.431, "beta": 112.84}, "sites": [["Al", "2a", 0, 0, 0], ["W", "2d", 0.5, 0, 0.5], ["O", "4e", 0.1468, 0.197, 0.3392], ["O", "4e", 0.3404, 0.6929, 0.64]], "relaxed_in": "r²SCAN+U (U = 3 eV on W)", "starting_structure": "a calculated one from the Alexandria database"}, "ground_state": {"method": "r²SCAN+U", "program": "dft", "energy_above_hull_meV_per_atom": 51, "magnetic_order": "antiferromagnetic"}, "notes_on_the_results": {"notes": ["The conductivity isn't settled, since the fitted force constants miss the cubic forces by 31.4%, where the limit is 25%. That is a failure of the fit, which in a magnet or a metal can come of the electrons changing their state as the atoms move.", "The solution itself came to 6.49 W/(m K), as a mean over directions. That and the figures below may be far off, and count as no values. The force constants were fitted to the forces in 56 randomly displaced supercells, with Born charges found by perturbation theory with PBEsol+U, on the crystal as relaxed in that, with a U of 6.2 eV on W.", "By direction, the solution came to 5.40 W/(m K) along a, 5.78 along b and 7.70 along c, and its principal values are 5.39, 5.78 and 8.30. The lowest lies 4° from a.", "The heat capacity is 3.70 MJ/(m³ K). In displacements as large as classical thermal motion's, the cubic forces are 19% of the harmonic ones. The strongest bonds set that figure, which says little of a loosely held atom. Over all the modes, most of which carry little heat, the phonons' widths are on average 3.6% of their frequencies. Four-phonon collisions make 6% of the scattering of those that carry the heat.", "Half of the heat is carried by phonons below 97 cm⁻¹, and nine tenths below 282, in a spectrum that reaches 878. Half is carried by free paths of over 11 nm, in modes that hold 1.6% of the heat capacity. Half is carried by phonons that are faster than 3.4 km/s, and half by those that live longer than 3.3 ps. These medians follow whichever modes still carry the heat, so more scattering can raise them.", "By frequency, in steps of 50 cm⁻¹ from zero, the shares of the heat are 14, 38, 22, 9, 5, 4, 2, 1 and 1%, with 4% above 450. By branch, counted from the lowest at each wavevector, the first 6 carry 28, 20, 23, 4, 4 and 3%, and the other 30 together 17%.", "These are the 8 modes with the largest shares of the heat on this mesh of 729 wavevectors, each with its number of equivalent wavevectors, its frequency, speed and lifetime, and their joint share: branch 3 at q = (1/9, 0, 0), ×2, 57 cm⁻¹, 7.5 km/s, 20 ps, 3.0%; branch 3 at q = (0, 0, 1/9), ×2, 58 cm⁻¹, 7.6 km/s, 19 ps, 2.9%; branch 1 at q = (0, 1/9, 0), ×2, 37 cm⁻¹, 4.3 km/s, 33 ps, 2.0%; branch 1 at q = (1/9, 0, −1/9), ×2, 37 cm⁻¹, 4.4 km/s, 34 ps, 1.8%; branch 1 at q = (1/9, 1/9, 0), ×4, 40 cm⁻¹, 3.8 km/s, 24 ps, 1.8%; branch 1 at q = (0, 0, 1/9), ×2, 31 cm⁻¹, 4.3 km/s, 32 ps, 1.5%; branch 3 at q = (0, 1/9, 0), ×2, 53 cm⁻¹, 6.2 km/s, 12 ps, 1.5%; branch 3 at q = (0, 1/9, 1/9), ×4, 83 cm⁻¹, 7.1 km/s, 5.6 ps, 1.4%. The modes nearest Γ also stand for the longer waves that the mesh misses, so their shares, and those of the lowest frequencies, depend on the mesh.", "It would be 6% higher without four-phonon scattering, the same with one isotope of each element, and 1% higher by relaxation times. Tunnelling between modes gives 10% of it, or 0.68 W/(m K), which is left out of the shares of the heat above. Our own correction for the longest sound waves, which phono3py's mesh samples poorly, gives 10% of the conductivity. In grains of 100 nm, whose walls scatter every phonon, it is 5.23 W/(m K), or 81% as much. Of the heat in those grains, tunnelling aside, half is carried below 111 cm⁻¹ and nine tenths below 319, and the lowest three branches carry 64%. With the bulk crystal's tunnelling, the conductivity within such a grain is 4.25 W/(m K) along a, 4.69 along b and 6.40 along c. Tunnelling isn't calculated again for the mean values without four-phonon scattering, with one isotope of each element and in grains, but is held at 0.68 W/(m K).", "By the fitted force constants, the lowest optical mode at Γ is 123 cm⁻¹, with 86% of its kinetic energy on W; and the lowest mode of the waves that double the cell, at q = (1/2, 1/2, 1/2), is 76 cm⁻¹, with 91% of its kinetic energy on W.", "A separate calculation of its harmonic spectrum, by frozen waves, found no imaginary mode at its own wavevectors.", "The remaining notes are on the crystal's structure and ground state.", "The crystal lies 51 meV per atom above another structure of this formula, a measured one (COD 1544388) in space group C2/m."]}, "run_times": {"this_property": ["Drawing of randomly displaced supercells: 3 s on 4 vCPUs (Intel Xeon).", "r²SCAN+U single point, 61 runs (spin-polarised): from 45 s (72 atoms, 12 k-points) to 5.6 min (120 atoms, 18 k-points) on 16 vCPUs (AMD EPYC), summing to 2.0 h.", "r²SCAN+U single point, with its SCF unconverged (120 atoms, 6 k-points, spin-polarised): 17 min on 16 vCPUs (AMD EPYC).", "r²SCAN+U single point (120 atoms, 6 k-points, spin-polarised): 15 min on 32 vCPUs (AMD EPYC).", "PBEsol+U single point, 4 runs (24 atoms, spin-polarised): from 9 s (24 k-points, light settings) to 19 s (50 k-points) on 4 vCPUs (AMD EPYC), summing to 59 s.", "PBEsol+U single point (24 atoms, 144 k-points, spin-polarised): 13 s on 16 vCPUs (AMD EPYC).", "PBEsol+U search for the lowest filling of the orbitals, 2 runs (24 atoms, 12 k-points, spin-polarised, light settings): 15 to 57 s each on 4 vCPUs (AMD EPYC).", "PBEsol+U relaxation (24 atoms, 50 k-points, spin-polarised, 5 steps): 20 s on 16 vCPUs (AMD EPYC).", "PBEsol+U single point with band energies, 2 runs (24 atoms, 144 k-points, spin-polarised): 13 s (bands at 21 k-points) and 25 s (bands at 92 k-points) on 16 vCPUs (AMD EPYC).", "PBEsol+U DFPT permittivity and Born charges with their ground state (24 atoms, 60 k-points, 256-point k-mesh for the field's response in a reduced basis, spin-polarised): 3.1 min on 16 vCPUs (AMD EPYC).", "phono3py and FourPhonon, phonon Boltzmann transport with three-phonon scattering and randomly sampled four-phonon processes, after a fit of force constants to given forces (12 atoms, 729 three-phonon q-points): 8.8 min on 16 vCPUs (Intel Xeon).", "Together these used 49 vCPU-hours."]}}